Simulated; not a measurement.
{"formula": "Y2MnSe4", "space_group": "Fd-3m", "property": "lattice thermal conductivity", "of": {"temperature_K": 600}, "method": {"name": "the phonons' Boltzmann equation with three-phonon, four-phonon and isotope scattering but none by spins, and wave-like tunnelling between branches, on forces from r²SCAN+rVV10", "program": "The DFT code, phono3py 4.13 and FourPhonon 1.3, with our own scripts for the force constants", "known_error": "In our test of r²SCAN near 300 K on 44 crystals that are bonded in three dimensions, it lay typically 13% above single crystals' measured values and 50% above polycrystals', and one in ten was off by a factor of 2. None of those was a metal or a magnet, or held hydrogen."}, "notes": ["The crystal is taken as perfectly ordered, and any mixing of its elements on one kind of site, as in a solid solution, would usually lower the conductivity, and greatly if their masses differ widely.", "The conductivity is a mean over directions, for the perfect lattice as it is at 0 K, whether or not that survives to this temperature.", "The force constants were fitted to the forces in 22 randomly displaced supercells, with Born charges found by perturbation theory with PBEsol+U, on the crystal as relaxed in that, with a U of 3.9 eV on Mn.", "The strongest bonds set the cubic forces' share, which says little of a loosely held atom.", "The carriers' medians are weighted by the heat that each mode carries, and that of the free path needn't be the product of the other two. These medians follow whichever modes still carry the heat, so more scattering can raise them.", "Branches are counted from the lowest at each wavevector.", "The phonons' mesh has 729 wavevectors, and a listed mode's share of the heat is that of all its equivalent wavevectors together. The modes nearest Γ also stand for the longer waves that the mesh misses, so their shares, and those of the lowest frequencies, depend on the mesh. The four-phonon rates are sampled at random, so the lifetime and share of a mode that is scattered mostly that way can be far off.", "Tunnelling between branches is in the conductivity, and is left out of the shares of the heat and of the medians.", "The heat capacity and the diffusivity too are the vibrations' alone.", "Wavevectors q are in the reciprocal axes of the conventional cell.", "The remaining notes are on the crystal's structure and ground state.", "Without a U, the gap in r²SCAN+rVV10 of a compound with moments on an open d shell can be several times too narrow.", "r²SCAN+rVV10 can choose the wrong magnetic order, or give one to a crystal that really has none."], "structure": {"origin_choice": 2, "cell": {"a": 11.53}, "sites": [["Y", "16c", 0, 0, 0], ["Mn", "8b", 0.375, 0.375, 0.375], ["Se", "32e", 0.247, 0.247, 0.247]], "relaxed_in": "r²SCAN+rVV10", "starting_structure": "a calculated one, made by putting other elements into a structure from the Materials Project or the Crystallography Open Database and relaxing it with the learned potential PET-OMat"}, "values": {"conductivity_W_per_m_K": 2.2, "isotopically_pure_conductivity_W_per_m_K": 2.2, "conductivity_in_100_nm_grains_W_per_m_K": 1.5, "frequency_below_which_heat_is_carried_in_100_nm_grains_cm-1": {"50%": 44, "90%": 127}, "percent_of_heat_by_the_lowest_three_branches_in_100_nm_grains": 59, "lattice_thermal_diffusivity_mm2_per_s": 1.5, "isochoric_heat_capacity_MJ_per_m3_K": 1.5, "heat_carriers": {"median_free_path_nm": 39, "median_speed_km_per_s": 2.0, "median_lifetime_ps": 17, "percent_of_heat_capacity_that_carries_half_the_heat": 0.67}, "frequency_below_which_heat_is_carried_cm-1": {"50%": 30, "90%": 94}, "percent_of_heat_by_frequency_cm-1": {"0 to 20": 18, "20 to 40": 45, "40 to 60": 12, "60 to 80": 12, "80 to 100": 5, "100 to 120": 2, "120 to 140": 2, "140 to 160": 2, "over 160": 3}, "percent_of_heat_by_branch": {"1": 22, "2": 30, "3": 19, "4": 1, "5": 2, "6": 9, "7 to 42": 16}, "modes_that_carry_the_most_heat": [{"branch": 3, "at": "q = (1/9, 1/9, 1/9)", "equivalent_wavevectors": 8, "frequency_cm-1": 25, "speed_km_per_s": 4.4, "lifetime_ps": 48, "percent_of_heat": 10.2}, {"branch": 1, "at": "q = (2/9, 0, 0)", "equivalent_wavevectors": 6, "frequency_cm-1": 15, "speed_km_per_s": 2.2, "lifetime_ps": 120, "percent_of_heat": 4.4}, {"branch": 2, "at": "q = (2/9, 0, 0)", "equivalent_wavevectors": 6, "frequency_cm-1": 15, "speed_km_per_s": 2.2, "lifetime_ps": 120, "percent_of_heat": 4.4}, {"branch": 2, "at": "q = (1/9, 1/9, 1/9)", "equivalent_wavevectors": 8, "frequency_cm-1": 11, "speed_km_per_s": 1.9, "lifetime_ps": 99, "percent_of_heat": 3.9}, {"branch": 1, "at": "q = (1/9, 1/9, 1/9)", "equivalent_wavevectors": 8, "frequency_cm-1": 11, "speed_km_per_s": 1.9, "lifetime_ps": 99, "percent_of_heat": 3.9}, {"branch": 3, "at": "q = (2/9, 0, 0)", "equivalent_wavevectors": 6, "frequency_cm-1": 26, "speed_km_per_s": 4.0, "lifetime_ps": 31, "percent_of_heat": 3.7}, {"branch": 2, "at": "q = (2/9, 2/9, 0)", "equivalent_wavevectors": 12, "frequency_cm-1": 21, "speed_km_per_s": 2.2, "lifetime_ps": 54, "percent_of_heat": 3.5}, {"branch": 2, "at": "q = (1/3, 1/9, 1/9)", "equivalent_wavevectors": 24, "frequency_cm-1": 23, "speed_km_per_s": 1.9, "lifetime_ps": 39, "percent_of_heat": 3.5}], "heat_capacity_weighted_anharmonic_linewidth_percent_of_frequency": 3.1, "cubic_forces_at_classical_thermal_displacements_percent_of_harmonic": 28, "four_phonon_percent_of_heat_carrying_phonons_scattering": 17, "tunnelling_percent_of_conductivity": 11}, "ground_state": {"method": "r²SCAN+rVV10", "program": "dft", "energy_above_hull_meV_per_atom": 20, "magnetic_order": "antiferromagnetic"}, "notes_on_the_results": {"notes": ["The forces are those of the antiferromagnetic state that was calculated, at 0 K. Its spins then have less symmetry than the crystal, so the fit averages the force constants over their domains, and misses the harmonic forces by 0.9%. Heat that the spins carry is left out, and so is their scattering of phonons. That scattering would lower the lattice's part, above all where the spins are disordered. In our test at 300 K, MnF₂, MnO and MnTe, and NiO and Fe₂O₃ with a U, came out at 0.7 to 1.4 times their measured conductivities, but Cr₂O₃ at 3.4 times.", "The conductivity would be 20% higher without four-phonon scattering, and unchanged in the relaxation-time approximation.", "Our own correction for the longest sound waves, which phono3py's mesh samples poorly, gives 13% of the conductivity.", "The grains' walls are taken to scatter every phonon. The conductivity in grains includes 0.23 W/(m K) of tunnelling, which was calculated again with the walls' scattering added to the modes' widths.", "Tunnelling isn't calculated again for the mean values without four-phonon scattering and with one isotope of each element, but is held at 0.24 W/(m K).", "By the fitted force constants, the lowest optical mode at Γ is 48 cm⁻¹, with 52% of its kinetic energy on Se and 48% on Y; and the lowest mode of the waves that double the cell, at L, is 36 cm⁻¹, moving the atoms mostly across the wavevector, with 58% of its kinetic energy on Se and 37% on Y. Under 40 cm⁻¹ the fit can be off by tens of cm⁻¹, and can hide a weak instability. A mode can be low because its atoms are heavy, so these shares needn't show which atom is held most loosely.", "A separate calculation of its harmonic spectrum, by frozen waves, found no imaginary mode at its own wavevectors."]}, "run_times": {"this_property": ["Drawing of randomly displaced supercells: 1 s on 4 vCPUs (AMD EPYC).", "r²SCAN+rVV10 single point, 26 runs (spin-polarised): from 43 s (84 atoms, 4 k-points) to 3.3 min (140 atoms, 2×2×2 k-mesh) on 16 vCPUs (AMD EPYC), summing to 40 min.", "PBEsol+U single point (28 atoms, 18 k-points, spin-polarised): 24 s on 4 vCPUs (AMD EPYC).", "PBEsol+U single point (28 atoms, 64 k-points, spin-polarised): 27 s on 16 vCPUs (AMD EPYC).", "PBEsol+U relaxation (28 atoms, 18 k-points, spin-polarised, 4 steps): 20 s on 16 vCPUs (AMD EPYC).", "PBEsol+U single point with band energies, 2 runs (28 atoms, 64 k-points, spin-polarised): 27 s (bands at 5 k-points) and 47 s (bands at 44 k-points) on 16 vCPUs (AMD EPYC).", "PBEsol+U DFPT permittivity and Born charges with their ground state (28 atoms, 36 k-points, further k-points of its own for the field's response, spin-polarised): 3.2 min on 16 vCPUs (AMD EPYC).", "phono3py and FourPhonon, phonon Boltzmann transport with three-phonon scattering and randomly sampled four-phonon processes, after a fit of force constants to given forces (14 atoms, 729 three-phonon q-points): 1.7 min on 16 vCPUs (AMD EPYC).", "Together these used 13 vCPU-hours."]}}